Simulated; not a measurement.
{"formula": "MgCdZn2Te4", "space_group": "I-42m", "property": "point defect", "of": {"defect": "Zn vacancy"}, "method": {"name": "HSE06 supercell at one k-point, with the atoms held where r²SCAN+rVV10 left them after a search in PBEsol, and corrected for its size", "program": "VASP 6.6.1, with our DFT code for the band gap and the permittivities, and pydefect 0.10.1 for the correction", "known_error": "This sort of defect wasn't checked systematically, but donors' levels deeper than 0.1 eV were 0.3 eV from measured ones on average, and anion vacancies' 0.5 eV; it binds localised holes less deeply than our study in r²SCAN, by up to 2 eV in the widest gaps."}, "notes": ["Charges from +4 to −2 were calculated, in a supercell of 48 atoms whose images lie 11.7 Å apart. There, at one mean-value k-point, away from Γ, VASP relaxed 34 defect structures with PBEsol, and then, with r²SCAN+rVV10, the best at each charge that the defect held. A relaxation stops, often at its first step in the second functional, once it is predicted to gain under 4 meV more in the first or 8 meV in the second, and that gain is counted. One that runs out of steps may have up to 50 meV left. The size correction (after Kumagai and Oba) uses a static permittivity of 9.5 to 9.6 by axis.", "The remaining notes are on the crystal's structure and ground state.", "The gap in r²SCAN+rVV10 is typically 20 to 30% too narrow, by our tests.", "With spin–orbit coupling a gap in r²SCAN+rVV10 is usually too narrow, so it needn't be nearer the real one than the gap without."], "caution": "Some of these results are doubtful; see the notes after them.", "values": {"host_band_gap_eV": 2.24, "stable_charges": [2, 0, -2], "further_charges_may_be_stable": true, "transition_levels": [{"charges": "+2/0", "above_valence_band_eV": 0.15, "below_conduction_band_eV": 2.08}, {"charges": "0/-2", "above_valence_band_eV": 0.7, "below_conduction_band_eV": 1.54}]}, "structure": {"cell": {"a": 6.249, "c": 12.684}, "sites": [["Mg", "2a", 0, 0, 0], ["Cd", "2b", 0, 0, 0.5], ["Zn", "4d", 0, 0.5, 0.25], ["Te", "8i", 0.2469, 0.2469, 0.134]], "relaxed_in": "r²SCAN+rVV10", "starting_structure": "a calculated one from the Alexandria database"}, "ground_state": {"method": "r²SCAN+rVV10", "program": "our DFT code", "energy_above_hull_meV_per_atom": 17, "magnetic_order": "none"}, "notes_on_the_results": {"notes": ["VASP then ran HSE06 on seven of the defect's structures and on the perfect cell, with the atoms held. Those are the states that were stable in r²SCAN or might become so, and the hybrid hasn't tested any other charge. The valence-band top is the perfect cell's highest level, moved by r²SCAN's step from its k-point to the true top, and the gap of 2.2 eV is HSE06's by our DFT code. These values leave out spin–orbit coupling, which narrows the ground state's gap by 0.27 eV.", "As the Fermi level rises through the gap, the defect's charge goes from +2 to 0, then −2. (+2/0) lies 0.15 eV above the valence-band top and 2.08 eV below the conduction-band bottom. It takes more than one electron at once (negative U), and there the charge +1 lies 0.22 eV higher. (0/−2) lies 0.70 eV above the valence-band top and 1.54 eV below the conduction-band bottom. It takes more than one electron at once, but there the charge −1 lies 0.04 eV higher, so near that a negative U isn't shown.", "Counting from the valence-band top, the study from r²SCAN+rVV10's energies, in the same gap, has (+2/0) at 0.05 eV; (0/−1) unsettled at 0.27 eV; (−1/−2) at 0.86 eV. That study's energy at a charge of −1 isn't plain r²SCAN's, whose self-interaction tends to spread a carrier. The trapped hole's energy is taken from its orbital, as calculated in the same structure without that carrier.", "At a charge of −2, its 4 nearest Te (at first 2.65 Å away) move about 0.15 Å inwards. At a charge of 0, its 4 nearest Te (at first 2.65 Å away) move by 0.1 to 0.6 Å inwards, and two Te have formed a bond of 2.83 Å. At a charge of +2, one Te atom nearby moves 3.2 Å, into the empty site, and then has 3 Te at 2.89 to 2.98 Å.", "With self-interaction taken out, the study in r²SCAN traps a hole 0.86 eV from the valence-band top, at a charge of −1. Methods can differ by half an eV or more on such a carrier, even on one structure.", "At a charge of 0 or above, the vacancy's holes can bond the anions around it in many ways. So further starting structures brought those anions together, or moved one towards the empty site. The most promising new structures, if any, were also relaxed in r²SCAN+rVV10, and count where it finds them clearly lower. A still lower one isn't ruled out. That near the valence-band top, and at so high a charge, (+2/0) may not lie in the gap at all, given the error of the correction for the cell's size.", "At a charge of +2 it has in effect become Te on Zn's site beside a vacancy of Te. No barrier to that change was calculated, so a plain vacancy may persist, with other levels. Only the nearest neighbours are listed, so longer bonds may be left out."]}, "run_times": {"this_property": ["Our DFT code, r²SCAN single point, 2 runs (8 atoms): 4 s (36 k-points) and 11 s (147 k-points) on 4 vCPUs.", "Our DFT code, r²SCAN single point with band energies, 2 runs (8 atoms, 36 k-points): 6 s (bands at 17 k-points) and 15 s (bands at 39 k-points) on 4 vCPUs (AMD EPYC).", "Our DFT code, HSE06 single point with band energies (8 atoms, 75 k-points, bands at 3 k-points): 95 s on 16 vCPUs (AMD EPYC).", "Our DFT code, r²SCAN single point with band energies (8 atoms, 75 k-points, bands at 4 k-points): 10 s on 4 vCPUs (AMD EPYC).", "Our DFT code, r²SCAN DFPT Γ-point phonons, permittivity and Born charges with their ground state (8 atoms, 75 k-points, 6×6×6 k-mesh for the density and further k-points of its own for the field's response): 44 s on 16 vCPUs (AMD EPYC).", "pydefect, finite-size charge corrections, 51 runs: 2 to 4 s each on 4 vCPUs (AMD EPYC), summing to 2.0 min.", "Its runs, timed or not, include those on the perfect crystal, and the semilocal search for the defect's structures."]}}